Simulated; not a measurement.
{"material": "amorphous Nb₆₆Ti₂₁Ta₁₃ oxide", "family": "optical oxide films and glasses", "design": {"base": "Nb", "second": "Ti", "second_percent": 21, "third": "Ta", "third_percent": 13, "fourth": null, "fourth_percent": 0}, "nominal_atomic_percent": {"Nb": 19.44, "O": 70.54, "Ta": 3.83, "Ti": 6.19}, "method": "One cell of this glass, which learned potentials quenched from the melt and DFT then relaxed. One cell's values scatter about the glass's. Springs kept the hot anions from pairing. So fast a quench leaves more disorder than a real glass has, and the composition may really crystallise or unmix. VASP then calculated the cells in r²SCAN+rVV10 at one k-point, without spin. A cell counts as relaxed if no force is over 0.15 eV/Å. A learned potential proposes how the ions follow a strain or a field, and directions in which it slides are pinned. That can leave one cell's modulus a fifth too high. The moduli are Voigt's averages, an upper bound. Neighbours are counted within 1.32 times the cation's usual distance to its three nearest anions, and their means are over the cations. The mean bond length averages each kind of bond's median. The formation energy is from the elements' crystals and molecules, whose runs had their own cutoff and k-meshes, with no correction. The electrons' responses are plain r²SCAN's. The spectrum is of independent electrons on a finer mesh, with the empty bands raised by HSE06's shift. Tauc's line is fitted where α is 30,000 to 200,000 per cm, and no gap is given where it ends well below the cells' lowest transitions. The index is at 633 nm, from ε∞ in a finite field, with that spectrum's dispersion.", "check_against_measurements": {"summary": "Against measurements on dense films and bulk glasses of oxides and oxynitrides, this method's mean error, and its root-mean-square error in a change, were: density 1% low and 5% (45 cases); Young's modulus 18% low and 21% (29 cases); index 1% high and 3% (34 cases); dielectric constant κ 3% low and 37% (76 cases); Tauc gap 13% low and 23% (31 cases, and 1 with no value). Over amorphous materials of all sorts, they were 1% high and 2% for 50 bond lengths, and 1% high and 13% for 53 coordination numbers. No formation energy or thermal conductivity was compared.", "properties": {"density": {"bar": "met", "least_change_taken_as_resolved": "12%"}, "Young's modulus": {"bar": "missed, with an error in a change of 21% (23% among films), against a bar of 11% and 64% for predicting no change", "least_change_taken_as_resolved": "26%"}, "refractive index": {"bar": "missed, with an error in a change of 4.1% among films, against a bar of 3.5% and 19% for predicting no change", "least_change_taken_as_resolved": "7%"}, "dielectric constant κ": {"bar": "missed, with an error in a change of 37% (45% among films), against a bar of 15% and 90% for predicting no change", "least_change_taken_as_resolved": "57%"}, "Tauc gap": {"bar": "missed, with an error in a change of 23%, against a bar of 9% and 39% for predicting no change", "least_change_taken_as_resolved": "26%"}, "mean bond length": {"bar": "missed, with an error in a change of 2.7% among films, against a bar of 2% and 22% for predicting no change", "least_change_taken_as_resolved": "4%"}, "mean coordination number": {"bar": "missed, with an error in a change of 13% (15% among films), against a bar of 10% and 69% for predicting no change", "least_change_taken_as_resolved": "17%"}}}, "atoms_in_the_cell": {"Nb": 20, "O": 72, "Ta": 4, "Ti": 6}, "density_g_per_cm3": 4.491, "youngs_modulus_gpa": 73.699, "mean_coordination": 5.5, "mean_bond_length_angstrom": 1.952, "formation_energy_ev_per_atom": -2.951, "static_dielectric_constant": 22.613, "refractive_index": 2.168, "tauc_gap_ev": 4.338, "bulk_modulus_gpa": 54.479, "shear_modulus_gpa": 28.912, "electronic_dielectric_constant": 4.455, "hse06_gap_between_levels_at_gamma_ev": 4.39, "failures": [], "structure_from_the_learned_potential": {"cubic_cell_side_angstrom": 11.38, "positions_angstrom": {"Nb": [[2.441, 9.104, 9.812], [9.368, 6.619, 0.354], [3.556, 2.092, 4.881], [10.243, 8.571, 3.251], [3.129, 5.174, 5.115], [1.166, 6.531, 7.77], [7.266, 4.227, 0.172], [7.333, 0.92, 1.333], [5.535, 7.408, 10.79], [1.384, 2.586, 1.952], [3.8, 0.612, 0.177], [5.647, 2.144, 9.102], [6.949, 3.792, 6.309], [11.177, 4.392, 10.509], [3.453, 4.338, 11.345], [8.384, 5.8, 3.576], [0.641, 10.458, 0.682], [8.712, 9.573, 10.473], [2.771, 10.315, 6.539], [7.004, 8.858, 2.333]], "O": [[9.449, 7.824, 10.231], [0.147, 3.322, 0.597], [5.565, 1.291, 0.704], [5.683, 8.328, 1.018], [1.884, 4.482, 10.438], [2.626, 4.202, 1.639], [4.288, 9.189, 10.205], [2.344, 7.388, 9.02], [3.61, 10.184, 4.668], [2.628, 1.83, 3.286], [9.033, 10.426, 8.913], [9.874, 4.722, 4.109], [4.47, 10.193, 7.587], [4.538, 3.793, 5.06], [11.284, 6.116, 6.154], [2.916, 2.181, 0.391], [3.948, 6.618, 4.21], [5.331, 9.041, 3.505], [7.022, 3.07, 9.923], [7.497, 2.47, 4.996], [6.906, 9.314, 7.684], [11.314, 1.052, 7.649], [0.169, 9.533, 2.262], [9.148, 7.218, 4.696], [4.328, 3.219, 9.815], [5.684, 2.675, 7.319], [7.924, 2.742, 1.07], [10.982, 3.419, 6.408], [10.488, 3.058, 9.351], [0.231, 5.419, 8.801], [6.339, 5.439, 7.106], [10.022, 6.955, 2.282], [7.368, 10.938, 5.508], [0.074, 8.077, 7.709], [5.572, 7.359, 8.831], [6.704, 0.349, 8.464], [3.222, 0.911, 6.261], [8.443, 0.926, 2.883], [0.329, 3.15, 3.352], [8.427, 3.59, 7.279], [7.023, 6.291, 10.975], [8.69, 9.556, 3.335], [1.054, 10.632, 5.872], [10.312, 0.609, 4.798], [6.436, 10.806, 2.341], [10.468, 10.446, 11.196], [1.309, 8.765, 11.255], [7.206, 4.975, 4.672], [8.088, 11.282, 0.084], [1.942, 10.108, 8.341], [5.746, 7.853, 5.848], [5.53, 4.165, 0.631], [4.135, 6.174, 11.096], [11.216, 8.558, 4.813], [9.182, 4.887, 10.757], [11.134, 6.151, 0.093], [0.812, 0.823, 1.482], [8.583, 7.225, 7.292], [9.622, 9.736, 6.548], [2.923, 8.434, 6.203], [3.707, 10.957, 1.763], [5.016, 1.085, 4.098], [7.114, 7.251, 3.177], [2.693, 5.675, 6.834], [6.858, 9.224, 10.209], [8.38, 8.459, 0.977], [4.666, 0.47, 9.786], [2.056, 3.429, 5.311], [8.962, 1.024, 6.871], [2.24, 11.005, 10.878], [1.513, 5.579, 4.206], [8.197, 5.34, 1.669]], "Ta": [[8.42, 0.88, 4.751], [0.169, 4.358, 4.879], [10.141, 7.815, 6.319], [6.671, 7.29, 7.333]], "Ti": [[4.281, 8.275, 4.884], [7.96, 10.784, 7.343], [4.707, 10.846, 3.294], [10.83, 11.247, 6.378], [5.6, 10.208, 8.915], [10.134, 2.454, 7.666]]}}, "structure_relaxed_by_dft": {"cubic_cell_side_angstrom": 11.414, "positions_angstrom": {"Nb": [[2.473, 9.183, 9.789], [9.371, 6.653, 0.34], [3.596, 2.088, 4.89], [10.271, 8.593, 3.248], [3.167, 5.174, 5.148], [1.199, 6.579, 7.784], [7.306, 4.242, 0.164], [7.34, 0.944, 1.373], [5.541, 7.403, 10.816], [1.4, 2.596, 1.954], [3.818, 0.611, 0.208], [5.696, 2.119, 9.128], [6.947, 3.817, 6.316], [11.208, 4.432, 10.531], [3.47, 4.307, 11.366], [8.44, 5.815, 3.569], [0.65, 10.484, 0.666], [8.729, 9.618, 10.542], [2.779, 10.358, 6.564], [7.019, 8.876, 2.355]], "O": [[9.467, 7.867, 10.261], [0.178, 3.366, 0.587], [5.547, 1.306, 0.84], [5.742, 8.299, 1.023], [1.915, 4.466, 10.46], [2.636, 4.199, 1.641], [4.32, 9.18, 10.29], [2.387, 7.466, 8.996], [3.678, 10.232, 4.723], [2.649, 1.85, 3.298], [9.01, 10.469, 8.964], [9.954, 4.773, 4.087], [4.375, 10.146, 7.753], [4.577, 3.782, 5.084], [11.327, 6.145, 6.166], [2.925, 2.183, 0.419], [3.991, 6.618, 4.265], [5.297, 9.042, 3.461], [7.048, 3.062, 9.953], [7.467, 2.455, 5.032], [6.889, 9.363, 7.72], [11.289, 1.057, 7.666], [0.171, 9.523, 2.222], [9.228, 7.247, 4.675], [4.345, 3.134, 9.891], [5.692, 2.709, 7.362], [7.938, 2.75, 1.088], [11.006, 3.428, 6.412], [10.527, 3.106, 9.34], [0.276, 5.479, 8.853], [6.349, 5.503, 7.044], [10.025, 6.975, 2.255], [7.381, 10.936, 5.527], [0.091, 8.114, 7.704], [5.596, 7.368, 8.852], [6.682, 0.349, 8.47], [3.263, 0.9, 6.28], [8.43, 0.921, 2.921], [0.348, 3.157, 3.369], [8.427, 3.609, 7.292], [7.069, 6.299, 10.977], [8.728, 9.587, 3.328], [1.075, 10.687, 5.884], [10.322, 0.597, 4.829], [6.451, 10.812, 2.365], [10.489, 10.498, 11.239], [1.29, 8.826, 11.192], [7.283, 4.954, 4.658], [8.044, 11.304, 0.102], [1.858, 10.178, 8.352], [5.758, 7.945, 5.854], [5.565, 4.179, 0.6], [4.166, 6.157, 11.111], [11.23, 8.654, 4.829], [9.215, 4.884, 10.802], [11.152, 6.18, 0.075], [0.846, 0.823, 1.456], [8.597, 7.275, 7.27], [9.644, 9.771, 6.599], [2.895, 8.471, 6.184], [3.685, 10.957, 1.781], [5.04, 1.074, 4.107], [7.161, 7.299, 3.247], [2.72, 5.706, 6.856], [6.88, 9.218, 10.238], [8.401, 8.491, 0.977], [4.761, 0.424, 9.909], [2.083, 3.442, 5.325], [8.935, 1.03, 6.893], [2.281, 11.046, 10.9], [1.55, 5.6, 4.238], [8.187, 5.37, 1.67]], "Ta": [[8.42, 0.873, 4.802], [0.201, 4.37, 4.889], [10.188, 7.841, 6.321], [6.686, 7.352, 7.34]], "Ti": [[4.285, 8.306, 4.886], [7.974, 10.826, 7.381], [4.727, 10.87, 3.286], [10.865, 11.254, 6.395], [5.616, 10.199, 9.001], [10.137, 2.479, 7.675]]}}, "run_times": ["melt and quench on the learned potential PET-MAD-S 1.6 (with VASP's single points, to correct its pressure), 6 runs (98 to 102 atoms): 8,943 to 10,201 s each on 4 vCPUs (AMD EPYC).", "r²SCAN+rVV10 relaxation in VASP, 6 runs (98 to 102 atoms): 450 to 1,408 s each on 16 vCPUs (AMD EPYC).", "r²SCAN response to a field in VASP, 4 runs (98 to 102 atoms): 1,976 to 4,496 s each on 16 vCPUs (AMD EPYC, Intel Xeon).", "r²SCAN response to a field in VASP (again, by damped steps, as the Born charges had missed their sum rule), 3 runs (102 atoms): 3,196 to 7,719 s each on 16 vCPUs (AMD EPYC, Intel Xeon).", "r²SCAN+rVV10 force constants in VASP, 4 runs (98 to 102 atoms): 721 to 1,144 s each on 16 vCPUs (AMD EPYC).", "r²SCAN+rVV10 elastic constants in VASP, 5 runs (102 atoms): 966 to 1,979 s each on 16 vCPUs (AMD EPYC, Intel Xeon).", "HSE06 levels in VASP, 4 runs (98 to 102 atoms): 207 to 313 s each on 16 vCPUs (AMD EPYC, Intel Xeon).", "r²SCAN optical spectrum in VASP, 4 runs (98 to 102 atoms): 556 to 1,155 s each on 16 vCPUs (AMD EPYC, Intel Xeon).", "r²SCAN+rVV10 elastic constants in VASP, with no result: 1,213 s on 16 vCPUs (AMD EPYC)."]}